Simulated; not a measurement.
{"formula": "Co5Rh", "space_group": "Amm2", "property": "magnetic ground state among collinear orders", "method": {"name": "r²SCAN", "program": "dft", "known_error": "On metals of V to Ni other than oxides and halides in our tests, it told rightly whether a magnet has a net moment or is an antiferromagnet in 82 of 96, made strong magnets' net moments 14% too large on average, and gave moments to 13 of 22 that have no magnetic order. Its competing phases and elements may have used any of our builds. Put on one zero, their energies agreed within 0.13 meV per atom in nine of ten, but about one magnetic run in fifty ended in another state."}, "notes": ["The moments are spins alone, and a site's is that within a sphere whose radius is about 0.4 of its atom's shortest bond.", "A label such as Co1 counts that element's sites, in the structure's order.", "Moments that are too large can reverse the polarisation's sign, as they do in iron.", "r²SCAN puts the magnetic metals Cr, Fe and Co too low in energy beside many of their compounds, so one that has been made can seem unstable, most of all where that element is among its competing phases.", "In our tests r²SCAN made most magnetic metals' net moments too large, a few by over half. A weak moment can be several times too large, and even a large one may not be real."], "caution": "Some of these results are doubtful; see the notes after them.", "structure": {"cell": {"a": 4.077, "b": 2.574, "c": 12.973}, "sites": [["Co", "2a", 0, 0, 0], ["Co", "2a", 0, 0, 0.3241], ["Co", "2a", 0, 0, 0.6613], ["Co", "2b", 0.5, 0, 0.116], ["Co", "2b", 0.5, 0, 0.7737], ["Rh", "2b", 0.5, 0, 0.4442]], "relaxed_in": "r²SCAN", "starting_structure": "a calculated one from the Alexandria database"}, "values": {"magnetic_order": "ferromagnetic", "kind_of_order_is_decided_in_this_method": true, "net_moment_μB_per_formula_unit": 9.93, "magnetisation_T": 1.7, "site_moments_μB": {"Co1": 2.01, "Co2": 2.01, "Co3": 1.96, "Co4": 1.96, "Co5": 1.94, "Rh": 0.81}, "spin_polarisation_at_fermi_level_percent": -63, "list_of_orders": [{"order": "parallel spins", "energy_meV_per_magnetic_atom": 0}, {"order": "spins opposed in none of the Co4–Co5 pairs at 2.42 Å, none of the Co1–Co3 pairs at 2.46 Å, none of the Co2–Co3 pairs at 2.47 Å, none of the Co1–Rh pairs at 2.52 Å and all of the Co5–Rh pairs at 2.56 Å (0.3 μB on Rh)", "energy_meV_per_magnetic_atom": 71}, {"order": "spins opposed in none of the Co4–Co5 pairs at 2.42 Å, all of the Co1–Co3 pairs at 2.46 Å, none of the Co2–Co3 pairs at 2.47 Å, none of the Co1–Rh pairs at 2.52 Å and none of the Co5–Rh pairs at 2.56 Å (0.6 μB on Rh)", "energy_meV_per_magnetic_atom": 117}, {"order": "spins opposed in all of the Co4–Co5 pairs at 2.42 Å, none of the Co1–Co3 pairs at 2.46 Å, all of the Co2–Co3 pairs at 2.47 Å, none of the Co1–Rh pairs at 2.52 Å and none of the Co5–Rh pairs at 2.56 Å", "energy_meV_per_magnetic_atom": 150}]}, "ground_state": {"method": "r²SCAN", "program": "dft", "energy_above_hull_meV_per_atom": 45}, "notes_on_the_results": {"notes": ["By their coarse meshes of k-points, the list's energies can be several meV off.", "The polarisation is averaged over about 0.1 eV, and is negative since it favours the minority spin.", "Another structure of this formula, one from Alexandria in space group Cm, lies 35 meV per atom below the crystal.", "This is the lowest state found from 45 collinear starts. The list's distances and energies, per Co, are from rougher runs with fewer k-points, on the structure relaxed from parallel spins. With the two compared states relaxed and with the full k-points, the best other state lies 57 meV per Co higher. The list leaves out further states, from +142 up.", "The ground state leaves out spin–orbit coupling, which is strong on Rh, and can change or remove the moments, and with them the order and any gap."]}}